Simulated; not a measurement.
{"title": "Selective deposition: binding and first reactions of RuO₄ [ruthenium tetroxide] on α-cristobalite SiO₂(101) with 4.9 OCH₃ per nm²", "notation": "A star marks what is bound to the surface. ·H marks a molecule or ligand that has taken up a hydrogen.", "series": [{"series": "Selective deposition: RuO₄ [ruthenium tetroxide] on each surface", "what_changes": "the surface"}, {"series": "Selective deposition: each precursor on α-cristobalite SiO₂(101) with 4.9 OCH₃ per nm²", "what_changes": "the precursor"}], "method": {"slab": "The slab was cut from the bulk crystal, with two sheets of tetrahedra. Its lowest layers are held at the bulk's places, and their cut bonds are capped with H. Its top was annealed with the learned potential PET-MAD-S 1.6, and r²SCAN+rVV10 then chose among several forms. For this record DFT relaxed all but the 40 held atoms of the slab's 136 (Si₃₂C₈H₃₂O₆₄), in a periodic cell of 12.86 by 12.86 Å at 99° (1.63 nm²) that is 27.5 Å high.", "dft": "Plane-wave PAW DFT, with a cutoff of 540 eV (around which the plane waves fade out), the Γ point alone, Gaussian smearing of 0.01 eV and a dipole correction. Each gas is one molecule in a box, at the same cutoff. Structures were converged on r²SCAN+rVV10's own forces, to 0.03 eV/Å unless a doubt says otherwise, by our optimiser, in which a learned potential only chooses the next point. Each energy is then a single point with a search for lower electronic states, magnetic ones included. The values in HSE06-D3(BJ), optB88-vdW, rev-vdW-DF2 and ωB97M-V are such single points on r²SCAN+rVV10's structures, and not those methods' own minima or saddles. ωB97M-V was run only where r²SCAN+rVV10 gives the slab a gap of over 1.2 eV in all the states concerned.", "search_for_poses": "Poses of the whole molecule were proposed by the learned potential PET-MAD-S 1.6.0 and another learned potential, from 208 starts and by brief heating. DFT relaxed 6 of the lowest. The bound state is the lowest that stayed whole, of those and of the reactions' own starts, and a lower one may exist.", "search_for_reactions": "The sorts of reaction were chosen by rule, from the molecule's groups and the face's sites. Each was searched with the potential PET-MAD (PET-MAD-S 1.6, learned from r²SCAN without spin), with D3(BJ) added, from many docked starts at a few sites of each kind and from the lowest poses, by climbing from half-made bonds and by driving them. A second search with a learned potential proposed further paths. DFT followed the likeliest paths of the likeliest sorts, going by their tops and by how firmly their products are held. A product is its own path's, and a lower one may lie at another site. A saddle has a negative curvature in DFT, and was followed down on both sides. No barrier was searched for between the gas, the bound state and a path's own start. A lower path, or another reaction altogether, may exist.", "warnings": "The optimiser's points go through the program's interface for dynamics, which can warn of a trajectory's energy whenever the search jumps to an unrelated structure. A real change of electronic state at a given structure shows against its single point, and is then listed as a doubt.", "states": "All of these are r²SCAN+rVV10's, unless a key names another method. An atom's number is its place in the cell, and a bonded neighbour is any atom within about 1.3 times the sum of the covalent radii, which at a saddle can be a mere contact. Energies count from the surface before the step, with any arriving gas far away. An imaginary wavenumber is from DFT's curvature along a direction that the optimiser's model gave, so its size is a lower limit. Atoms' moments are Hirshfeld's. A slab's gap and edges are those of the whole thin slab at its k-points, surface states and underside included, so they aren't the material's own. Where a molecule has no bound empty level, its LUMO is a state of its box. The dipole is the whole cell's, and is positive where its positive end is on top. Lists of vibrations hold the other atoms still, and so can give a smaller imaginary one. Positions are those of the molecule and the atoms that hold it, with the vacuum along +z."}, "known_errors": ["This method's transition states missed our check against measurements: r²SCAN+rVV10 put 18 of 19, mostly of small molecules on silicon and metals, lower against the gas than experiments do, and was off by 0.38 eV on average (76% of their mean size, or 3.7 decades in a rate at 250 °C), and rev-vdW-DF2 by 0.30 eV (59%). A second check judged r²SCAN+rVV10's mean errors by pass marks that we fixed beforehand. Its measurements are mostly of small molecules, and its desorptions mostly of weakly bound ones, near 200 K. The 55 free-energy barriers to desorption from metals were 22% off, mostly too high, which passes, but is no better than guessing one value for all (rev-vdW-DF2 was 30% off, mostly too low, and misses). Without Au and Ag r²SCAN+rVV10's error is 32%, which would miss. The 31 on bare oxides and graphite were 18% off, which passes (rev-vdW-DF2 was 29% off, and misses). The 20 prefactors of desorption were 1.5 decades off, mostly too high, which only just passes, but is no better than guessing one value for all. The 16 free-energy barriers to a first reaction on metals were 26% off, mostly too low, which misses (rev-vdW-DF2 was 26% off, mostly too low, and misses). The 14 free-energy barriers to a layer's decomposition on metals were 51% off, mostly too high, which misses, and is no better than guessing one value for all (rev-vdW-DF2 was 50% off, and misses). The worst was four times too high, in a perfect layer that left its fragments no free site, and 3 more layers gave no value. The 10 chances that a precursor reacts at a collision were 4.2 decades off, too high in 8, which misses, and is no better than guessing one value for all (rev-vdW-DF2 was 4.0 decades off, too high in 8, and misses). About half of those references are our estimates from the dose that saturates a face, whereas the calculation is for its best site. The 12 chances that H₂ or CH₄ reacts at a collision with a metal were 1.6 decades off, too high in 12, which passes (rev-vdW-DF2 was 1.0 decades off, too high in 10, and passes). The 43 full layers' densities were 27% off, which misses. On metals the outcome was right for 42 of 43 molecules that react on heating, and 18 of 27 that leave whole, which misses. Another 5 of its slowest cases hadn't ended. No rate was checked for a precursor of Mo, Ru or Hf, on a native oxide, or for any precursor on a layer.", "In r²SCAN+rVV10, 39 bound states moved by 0.02 eV on average (1% of the binding), and by 0.2 eV at most. The tops of 34 fastest reactions moved by 0.11 eV (11% of the barrier): four were lower by 0.1 to 0.5 eV, and three were higher, the worst by 0.8 and 1.2 eV. Once a slower reaction's top fell by 0.5 eV, which made it the fastest. Both searches share their potentials and their rules for sites, so they can miss the same path.", "Outside the rates, energies are electronic ones, extrapolated to no smearing, with no zero-point, thermal or entropy terms and no spin–orbit coupling. They hold for this slab and coverage, and the slab's size wasn't varied for this case.", "The face is one ideal slab, without steps, defects or impurities other than any that its description names, and it carries one such molecule in each cell.", "These are calculated steps on ideal slabs, and no forecast of whether or where a film grows, even where the methods agree. A rule that we built on such steps called 22 of 50 published cases of selective deposition rightly (44%), where always saying “no selectivity” gets 25."], "doubts": ["Some of these results are doubtful; see the notes after them."], "binding": {"value": {"quantity": "adsorption energy, which is negative where it binds. With its sign turned it's the barrier to desorption, if none lies in the way of adsorption", "eV": {"r²SCAN+rVV10": -0.51, "HSE06-D3(BJ)": -0.49, "optB88-vdW": -0.53, "rev-vdW-DF2": -0.35, "ωB97M-V": -0.48}, "agreement": "The slab's 5 methods with dispersion agree on the sign, and span 0.18 eV, or 35% of r²SCAN+rVV10's value."}, "relaxed_poses_above_the_lowest_in_r²SCAN+rVV10_eV": "0.00, 0.01, 0.08, 0.08, 0.10, 0.74 (it reacted). These are the relaxations' own energies, before any search for a lower magnetic state.", "held_by": "no bond or hydrogen bond, going by distances", "shortest_distances_Å": {"its Ru to the face's O": 3.09}, "states": {"the surface alone": {"bonded_neighbours_Å": {"O117": "C121 1.43, Si81 1.62", "H129": "C121 1.09"}, "bader_charges_e": {"O117": -1.42, "H129": 0.01}, "gap_eV": {"r²SCAN+rVV10": 6.26, "HSE06-D3(BJ)": 7.03}, "band_edges_from_the_vacuum_eV": {"r²SCAN+rVV10": {"highest_filled": -6.72, "lowest_empty": -0.47}, "HSE06-D3(BJ)": {"highest_filled": -7.58, "lowest_empty": -0.55}}, "dipole_e_Å": 0.75}, "the free molecule": {"bonded_neighbours_Å": {"Ru137": "O141 1.68, O138 1.68, O140 1.68, O139 1.68", "O139": "Ru137 1.68"}, "bader_charges_e": {"Ru137": 2.42, "O139": -0.61}, "homo_lumo_gap_eV": {"r²SCAN+rVV10": 3.5, "HSE06-D3(BJ)": 4.49}}, "the bound molecule": {"bonded_neighbours_Å": {"O117": "C121 1.43, Si81 1.62", "H129": "C121 1.09", "Ru137": "O141 1.68, O140 1.68, O139 1.68, O138 1.69", "O139": "Ru137 1.68"}, "bader_charges_e": {"O117": -1.42, "H129": 0.03, "Ru137": 2.43, "O139": -0.63, "sum over the atoms from the gas": -0.05}, "gap_eV": {"r²SCAN+rVV10": 1.77, "HSE06-D3(BJ)": 2.8}, "dipole_e_Å": 0.52}}, "vibrations": {"method": "r²SCAN+rVV10, harmonic, with imaginary wavenumbers written as negative", "moving_atoms": "O4Ru", "zero_point_energy_less_the_reactants_eV": 0.02, "wavenumbers_per_cm": [984, 977, 970, 956, 368, 365, 351, 336, 329, 99, 85, 66, 48, 38, 18]}, "positions_Å": "Si81 7.29 -0.43 12.83; O117 7.25 -0.97 14.36; C121 6.27 -1.88 14.86; H129 6.74 -2.50 15.62; Ru137 9.81 -0.93 16.08; O138 11.16 -0.90 17.10; O139 8.93 -2.33 16.42; O140 8.90 0.45 16.37; O141 10.38 -0.94 14.50"}, "reactions": [{"sort": "addition of the face's C–H to two of its oxo ligands", "equation": "C–H* + RuO₄ → C–(RuO₄·H)*", "reacting_bonds": {"where_the_path's_search_began": "at a CH₃ bonded to one O, with that group's own hydrogen", "bonds_to_form": ["H111–O141", "O139–C103"], "bonds_to_break": ["C103–H111"]}, "outcome": "One saddle was found on the path. The product has a lower form, which a learned potential found and DFT relaxed, and the way to it wasn't calculated. The reaction energy is that form's.", "values": [{"quantity": "barrier, from the bound molecule to the highest saddle", "eV": {"r²SCAN+rVV10": 0.95, "HSE06-D3(BJ)": 0.93, "optB88-vdW": 0.96, "rev-vdW-DF2": 0.92, "ωB97M-V": 1.01}, "agreement": "The slab's 5 methods with dispersion span 0.09 eV, or 9% of r²SCAN+rVV10's value."}, {"quantity": "energy of the highest saddle, from the reactants apart", "eV": {"r²SCAN+rVV10": 0.43, "HSE06-D3(BJ)": 0.44, "optB88-vdW": 0.43, "rev-vdW-DF2": 0.57, "ωB97M-V": 0.53}, "agreement": "The slab's 5 methods with dispersion agree on the sign, and span 0.14 eV, or 33% of r²SCAN+rVV10's value."}, {"quantity": "reaction energy with all the products on the surface, from the reactants apart", "eV": {"r²SCAN+rVV10": -1.71, "HSE06-D3(BJ)": -2.45, "optB88-vdW": -1.47, "rev-vdW-DF2": -1.32, "ωB97M-V": -2.93}, "agreement": "The slab's 5 methods with dispersion agree on the sign, and span 1.61 eV, or 94% of r²SCAN+rVV10's value."}], "notes": ["In HSE06-D3(BJ) the atoms' moments differ much from r²SCAN+rVV10's in the saddle.", "In ωB97M-V the atoms' moments differ much from r²SCAN+rVV10's in the saddle."], "states": [{"state": "the path's start", "is": "a minimum", "energy_eV": -0.45, "lengths_Å": {"H111–O141": 2.5, "O139–C103": 3.21, "C103–H111": 1.09}, "bonded_neighbours_Å": {"C103": "H111 1.09, H114 1.09, H108 1.09, O99 1.43", "H111": "C103 1.09", "O139": "Ru137 1.68", "O141": "Ru137 1.69"}, "bader_charges_e": {"C103": 0.53, "H111": 0.02, "O139": -0.61, "O141": -0.63, "sum over the atoms from the gas": -0.05}, "gap_eV": {"r²SCAN+rVV10": 1.58, "HSE06-D3(BJ)": 2.61}, "dipole_e_Å": 0.5}, {"state": "the saddle", "is": "a saddle", "energy_eV": 0.43, "lengths_Å": {"H111–O141": 1.17, "O139–C103": 2.46, "C103–H111": 1.4}, "angles_deg": {"C103–H111–O141": 175, "H111–C103–O139": 58}, "imaginary_wavenumber_per_cm": 786, "bonded_neighbours_Å": {"C103": "H108 1.08, H114 1.09, H111 1.40, O99 1.35", "H111": "O141 1.17, C103 1.40", "O139": "Ru137 1.73", "O141": "H111 1.17, Ru137 1.78"}, "bader_charges_e": {"C103": 0.56, "H111": 0.38, "O139": -0.68, "O141": -0.78, "sum over the atoms from the gas": -0.58}, "gap_eV": {"r²SCAN+rVV10": 1.53, "HSE06-D3(BJ)": 2.58}, "dipole_e_Å": 0.35}, {"state": "the path's end", "is": "a minimum", "energy_eV": -1.42, "lengths_Å": {"H111–O141": 0.97, "O139–C103": 1.41, "C103–H111": 2.33}, "bonded_neighbours_Å": {"C103": "H114 1.10, H108 1.10, O99 1.40, O139 1.41", "H111": "O141 0.97", "O139": "C103 1.41, Ru137 1.89", "O141": "H111 0.97, Ru137 1.88"}, "bader_charges_e": {"C103": 1.07, "H111": 0.56, "O139": -0.98, "O141": -0.96, "sum over the atoms from the gas": -1.16}, "gap_eV": {"r²SCAN+rVV10": 1.57, "HSE06-D3(BJ)": 3.04}, "dipole_e_Å": 0.32}, {"state": "the settled product", "bonded_neighbours_Å": {"C103": "H114 1.09, H108 1.10, O139 1.40, O99 1.40", "H111": "O141 0.98", "O139": "C103 1.40, Ru137 1.89", "O141": "H111 0.98, Ru137 1.87"}, "bader_charges_e": {"C103": 1.08, "H111": 0.6, "O139": -0.98, "O141": -0.97}, "gap_eV": {"r²SCAN+rVV10": 1.48, "HSE06-D3(BJ)": 2.96}, "dipole_e_Å": 0.34}], "vibrations_at_its_top": {"method": "r²SCAN+rVV10, harmonic, with imaginary wavenumbers written as negative", "moving_atoms": "CH3O4Ru", "zero_point_energy_less_the_reactants_eV": -0.1, "wavenumbers_per_cm": [3177, 3023, 1525, 1459, 1201, 1162, 1102, 969, 965, 953, 912, 866, 698, 506, 476, 355, 315, 312, 294, 261, 157, 120, 83, 48, 43, 25, -784]}, "positions_Å": {"the saddle": "O99 8.78 4.93 13.72; C103 7.85 4.93 14.70; H108 6.83 4.71 14.41; H111 8.29 4.11 15.75; H114 7.97 5.79 15.36; Ru137 8.36 1.80 16.01; O138 9.76 0.99 15.51; O139 7.53 2.48 14.66; O140 7.27 1.01 17.02; O141 8.75 3.43 16.59", "the settled product": "O99 8.86 4.82 13.81; C103 7.94 4.55 14.83; H108 6.92 4.78 14.50; H111 10.32 4.29 15.13; H114 8.20 5.17 15.68; Ru137 9.28 2.37 16.18; O138 9.88 1.03 15.37; O139 7.91 3.18 15.17; O140 8.78 2.45 17.78; O141 10.54 3.73 15.90"}}, {"sort": "insertion of its Ru=O into the face's bond to OMe", "equation": "OMe* + RuO₄ → RuO₄(OMe)*, bound by one of its O in the place of that OMe", "reacting_bonds": {"where_the_path's_search_began": "at an O atom bonded to one C and one Si", "bonds_to_form": ["Ru137–O119", "O138–Si83"], "bonds_to_break": ["O119–Si83"]}, "outcome": "One saddle was found on the path.", "values": [{"quantity": "barrier, from the bound molecule to the highest saddle", "eV": {"r²SCAN+rVV10": 1.2, "HSE06-D3(BJ)": 1.46, "optB88-vdW": 1.26, "rev-vdW-DF2": 1.24, "ωB97M-V": 1.53}, "agreement": "The slab's 5 methods with dispersion span 0.33 eV, or 28% of r²SCAN+rVV10's value."}, {"quantity": "energy of the highest saddle, from the reactants apart", "eV": {"r²SCAN+rVV10": 0.69, "HSE06-D3(BJ)": 0.97, "optB88-vdW": 0.73, "rev-vdW-DF2": 0.89, "ωB97M-V": 1.05}, "agreement": "The slab's 5 methods with dispersion agree on the sign, and span 0.36 eV, or 52% of r²SCAN+rVV10's value."}, {"quantity": "reaction energy with all the products on the surface, from the reactants apart", "eV": {"r²SCAN+rVV10": 0.53, "HSE06-D3(BJ)": 0.76, "optB88-vdW": 0.53, "rev-vdW-DF2": 0.69, "ωB97M-V": 0.89}, "agreement": "The slab's 5 methods with dispersion agree on the sign, and span 0.36 eV, or 68% of r²SCAN+rVV10's value."}], "notes": ["Where two minima follow each other on the path, the saddle between them wasn't located. They can differ in conformation or in bonding.", "HSE06-D3(BJ)'s values are less sure, since the program warned of the saddle (dispersion reference change).", "In ωB97M-V the atoms' moments differ much from r²SCAN+rVV10's in the path's end."], "states": [{"state": "the saddle", "is": "a saddle", "energy_eV": 0.69, "lengths_Å": {"Ru137–O119": 2.01, "O138–Si83": 1.7, "O119–Si83": 2.08}, "angles_deg": {"Si83–O119–Ru137": 99, "O119–Si83–O138": 71}, "imaginary_wavenumber_per_cm": 64, "bonded_neighbours_Å": {"Si83": "O59 1.62, O87 1.64, O77 1.65, O138 1.70, O119 2.08", "O119": "C123 1.41, Ru137 2.01, Si83 2.08", "Ru137": "O139 1.68, O140 1.69, O141 1.70, O138 1.87, O119 2.01", "O138": "Si83 1.70, Ru137 1.87"}, "bader_charges_e": {"Si83": 3.35, "O119": -1.1, "Ru137": 2.44, "O138": -1.14, "sum over the atoms from the gas": -0.47}, "gap_eV": {"r²SCAN+rVV10": 1.27, "HSE06-D3(BJ)": 2.23}, "dipole_e_Å": 0.6}, {"state": "the path's end", "is": "a minimum", "energy_eV": 0.53, "lengths_Å": {"Ru137–O119": 1.94, "O138–Si83": 1.62, "O119–Si83": 2.88}, "bonded_neighbours_Å": {"Si83": "O59 1.62, O77 1.62, O87 1.62, O138 1.62", "O119": "C123 1.40, Ru137 1.94", "Ru137": "O139 1.68, O140 1.69, O141 1.70, O138 1.92, O119 1.94", "O138": "Si83 1.62, Ru137 1.92"}, "bader_charges_e": {"Si83": 3.35, "O119": -0.95, "Ru137": 2.45, "O138": -1.27, "sum over the atoms from the gas": -0.59}, "gap_eV": {"r²SCAN+rVV10": 1.39, "HSE06-D3(BJ)": 2.43}, "dipole_e_Å": 0.52}]}, {"sort": "addition of its Ru=O across a bond of the face's Si", "equation": "RuO₄ → RuO₄*, with its Ru=O added across a bond of the face's Si, which opens", "reacting_bonds": {"where_the_path's_search_began": "with the molecule's Ru brought to an O atom bonded to two Si, and its O to a Si atom bonded to four O, across the bond between those", "bonds_to_form": ["Ru137–O85", "O138–Si81"], "bonds_to_break": ["O85–Si81"]}, "outcome": "One saddle was found on the path.", "doubts": ["Some of these results are doubtful; see the notes after them."], "values": [{"quantity": "barrier, from the bound molecule to the highest saddle", "eV": {"r²SCAN+rVV10": 1.88, "HSE06-D3(BJ)": 2.18, "optB88-vdW": 1.96, "rev-vdW-DF2": 1.96}, "agreement": "The slab's 4 methods with dispersion span 0.30 eV, or 16% of r²SCAN+rVV10's value."}, {"quantity": "energy of the highest saddle, from the reactants apart", "eV": {"r²SCAN+rVV10": 1.36, "HSE06-D3(BJ)": 1.68, "optB88-vdW": 1.42, "rev-vdW-DF2": 1.62}, "agreement": "The slab's 4 methods with dispersion agree on the sign, and span 0.32 eV, or 24% of r²SCAN+rVV10's value."}, {"quantity": "reaction energy with all the products on the surface, from the reactants apart", "eV": {"r²SCAN+rVV10": 1.36, "HSE06-D3(BJ)": 1.67, "optB88-vdW": 1.43, "rev-vdW-DF2": 1.63}, "agreement": "The slab's 4 methods with dispersion agree on the sign, and span 0.31 eV, or 23% of r²SCAN+rVV10's value."}], "notes": ["HSE06-D3(BJ)'s values are less sure, since the program warned of the saddle and the path's end (dispersion reference change)."], "states": [{"state": "the saddle", "is": "a saddle", "energy_eV": 1.36, "lengths_Å": {"Ru137–O85": 2.03, "O138–Si81": 1.68, "O85–Si81": 2.24}, "angles_deg": {"Si81–O85–Ru137": 94, "O85–Si81–O138": 70}, "imaginary_wavenumber_per_cm": 46, "bonded_neighbours_Å": {"Si81": "O57 1.62, O78 1.62, O117 1.64, O138 1.68, O85 2.24", "O85": "Si61 1.63, Si81 2.24, Ru137 2.03", "Ru137": "O139 1.68, O140 1.68, O141 1.69, O138 1.88, O85 2.03", "O138": "Si81 1.68, Ru137 1.88"}, "bader_charges_e": {"Si81": 3.34, "O85": -1.38, "Ru137": 2.44, "O138": -1.18, "sum over the atoms from the gas": -0.43}, "gap_eV": {"r²SCAN+rVV10": 0.77, "HSE06-D3(BJ)": 1.66}, "dipole_e_Å": 0.67}, {"state": "the path's end", "is": "a minimum", "energy_eV": 1.36, "lengths_Å": {"Ru137–O85": 1.99, "O138–Si81": 1.67, "O85–Si81": 2.4}, "bonded_neighbours_Å": {"Si81": "O57 1.61, O78 1.62, O117 1.63, O138 1.67", "O85": "Si61 1.63, Ru137 1.99", "Ru137": "O140 1.68, O139 1.68, O141 1.70, O138 1.90, O85 1.99", "O138": "Si81 1.67, Ru137 1.90"}, "bader_charges_e": {"Si81": 3.34, "O85": -1.34, "Ru137": 2.45, "O138": -1.22, "sum over the atoms from the gas": -0.45}, "gap_eV": {"r²SCAN+rVV10": 0.92, "HSE06-D3(BJ)": 1.84}, "dipole_e_Å": 0.65}], "notes_on_the_results": {"doubts": ["Its product is only a shoulder just past the saddle, and no settled form of it was found."]}}], "other_sorts_that_were_searched": [{"sort": "scission of its Ru–O bond", "equation": "RuO₄ → RuO₃* + O*", "outcome": "The potential ranked it behind those above, so DFT didn't follow it."}], "rates": {"about": "Rates are by transition-state theory, from each named method's energies on r²SCAN+rVV10's structures, with a value for each temperature. The spread is the range of the methods' logarithms. rev-vdW-DF2 and optB88-vdW are close kin, so their agreement shows little. Gases are ideal, with their translation, rigid rotation, symmetry number and spin. Calculated vibrations are r²SCAN+rVV10's harmonic ones, of the whole molecule and of the surface's light atoms that it engages. A small imaginary one counts as real, and any under 50 cm⁻¹ is raised to that. Estimated vibrations come from a rule of ours, which turns a gas's rigid motions into soft vibrations and is fitted to calculated ones, so their prefactors are only typical ones. On 919 calculated states, most of them outside that fit, it misses the free energy's thermal part by 12% on average (about 13-fold in a rate at 280 °C), and by far more with bulky ligands, so it's shifted to match a like calculated state where there is one. Every site is taken to cover 0.2 nm², to match the calculated one, to ignore its neighbours and to trap each molecule that strikes it while it's empty. Desorption follows from that by detailed balance. “At once” marks a constant over kT/h, about 10¹³ s⁻¹, where this theory fails and no spread is given. A reaction's rate is how fast an unreacted site is converted for good, if that were its only reaction. A product can fall back until its by-product leaves, or until a further step uses it up, which is assumed to take a second. Only the time that a site spends unreacted is counted, so a rate can exceed that step's. The rate includes the wait for a molecule, so it can't exceed the collisions, and methods that all reach that limit may still differ on the barrier. Tunnelling, other conformers and a weakly bound molecule's free gliding are left out, so the spread isn't the whole error. These are single steps on an ideal face, and not rates of growth.", "celsius": [150, 250, 350, 450], "gas_pressure_Pa": 10, "log10_collisions_with_a_site_per_second": [4.3, 4.3, 4.2, 4.2], "the_whole_molecule": {"vibrations": "calculated", "entropy_of_adsorption_J_per_mol_K_at_250_C_and_1_bar": -142, "desorption": {"log10_prefactor_per_second_at_250_C": 15.4, "arrhenius_activation_energy_eV_at_250_C": {"r²SCAN+rVV10": 0.4, "optB88-vdW": 0.42, "HSE06-D3(BJ)": 0.38, "ωB97M-V": 0.36}, "log10_rate_constant_per_second": {"r²SCAN+rVV10": [10.6, 11.6, 12.2, 12.6], "rev-vdW-DF2": [12.6, "at once", "at once", "at once"], "optB88-vdW": [10.4, 11.4, 12.0, 12.5], "HSE06-D3(BJ)": [10.9, 11.8, 12.3, 12.7], "ωB97M-V": [11.1, 11.9, 12.5, 12.9], "spread": [2.2, null, null, null]}}, "log10_share_of_sites_taken_if_it_did_not_react": {"r²SCAN+rVV10": [-6.3, -7.3, -8.0, -8.4], "rev-vdW-DF2": [-8.3, -8.9, -9.3, -9.6], "optB88-vdW": [-6.1, -7.2, -7.8, -8.3], "HSE06-D3(BJ)": [-6.6, -7.5, -8.1, -8.5], "ωB97M-V": [-6.8, -7.7, -8.3, -8.7], "spread": [2.2, 1.7, 1.5, 1.3]}}, "reactions": [{"equation": "C–H* + RuO₄ → C–(RuO₄·H)*", "vibrations": "calculated", "over_its_transition_state_from_the_bound_molecule": {"log10_prefactor_per_second_at_250_C": 11.0, "arrhenius_activation_energy_eV_at_250_C": {"r²SCAN+rVV10": 0.81, "rev-vdW-DF2": 0.78, "optB88-vdW": 0.83, "HSE06-D3(BJ)": 0.8, "ωB97M-V": 0.88}, "log10_rate_constant_per_second": {"r²SCAN+rVV10": [1.3, 3.2, 4.5, 5.4], "rev-vdW-DF2": [1.7, 3.5, 4.7, 5.6], "optB88-vdW": [1.2, 3.1, 4.3, 5.3], "HSE06-D3(BJ)": [1.5, 3.3, 4.6, 5.5], "ωB97M-V": [0.6, 2.6, 3.9, 4.9], "spread": [1.1, 0.9, 0.8, 0.7]}}, "log10_reverse_rate_constant_per_second": {"r²SCAN+rVV10": [-10.6, -6.1, -3.0, -0.7], "rev-vdW-DF2": [-7.6, -3.6, -0.9, 1.0], "optB88-vdW": [-7.6, -3.7, -1.0, 1.0], "HSE06-D3(BJ)": [-19.4, -13.2, -9.0, -5.9], "ωB97M-V": [-26.3, -18.8, -13.7, -9.9], "spread": [18.7, 15.2, 12.8, 10.9]}, "log10_chance_that_a_colliding_molecule_reacts_before_it_leaves": {"r²SCAN+rVV10": [-9.3, -8.4, -7.7, -7.3], "rev-vdW-DF2": [-10.9, -9.7, -8.9, -9.3], "optB88-vdW": [-9.2, -8.3, -7.7, -8.2], "HSE06-D3(BJ)": [-9.3, -8.4, -7.8, -7.2], "ωB97M-V": [-10.5, -9.3, -8.5, -7.9], "spread": [1.7, 1.4, 1.2, 2.1]}, "log10_rate_per_site_per_second_if_it_were_the_only_reaction": {"r²SCAN+rVV10": [-5.0, -4.1, -3.5, -3.1], "rev-vdW-DF2": [-6.6, -5.5, -4.7, -5.1], "optB88-vdW": [-4.9, -4.1, -3.5, -4.0], "HSE06-D3(BJ)": [-5.0, -4.2, -3.5, -3.1], "ωB97M-V": [-6.2, -5.1, -4.3, -3.7], "spread": [1.7, 1.4, 1.2, 2.0]}}, {"equation": "OMe* + RuO₄ → RuO₄(OMe)*, bound by one of its O in the place of that OMe", "note": "By r²SCAN+rVV10 at 150 °C its product mostly falls back, so its rate rests on the assumed further step, and would be higher if that is quicker.", "vibrations": "calculated and estimated", "over_its_transition_state_from_the_bound_molecule": {"log10_prefactor_per_second_at_250_C": 11.0, "log10_rate_constant_per_second": {"r²SCAN+rVV10": [-2.3, 0.2, 1.9, 3.2], "rev-vdW-DF2": [-2.8, -0.2, 1.6, 3.0], "optB88-vdW": [-3.1, -0.4, 1.5, 2.8], "HSE06-D3(BJ)": [-5.4, -2.3, -0.2, 1.4], "ωB97M-V": [-6.3, -3.0, -0.7, 0.9], "spread": [4.0, 3.2, 2.6, 2.3]}}, "log10_rate_per_site_per_second_if_it_were_the_only_reaction": {"r²SCAN+rVV10": [-21.1, -19.6, -18.7, -17.9], "rev-vdW-DF2": [-23.0, -21.2, -20.0, -19.1], "optB88-vdW": [-21.0, -19.6, -18.6, -17.9], "HSE06-D3(BJ)": [-23.8, -21.9, -20.5, -19.5], "ωB97M-V": [-25.4, -23.2, -21.6, -20.5], "spread": [4.4, 3.6, 3.0, 2.6]}}, {"equation": "RuO₄ → RuO₄*, with its Ru=O added across a bond of the face's Si, which opens", "note": "By r²SCAN+rVV10 at 150 °C its product mostly falls back, so its rate rests on the assumed further step, and would be higher if that is quicker.", "vibrations": "calculated and estimated", "over_its_transition_state_from_the_bound_molecule": {"log10_prefactor_per_second_at_250_C": 11.0, "log10_rate_constant_per_second": {"r²SCAN+rVV10": [-10.4, -6.3, -3.5, -1.5], "rev-vdW-DF2": [-11.4, -7.1, -4.2, -2.1], "optB88-vdW": [-11.3, -7.0, -4.1, -2.0], "HSE06-D3(BJ)": [-13.9, -9.2, -5.9, -3.6], "spread": [3.5, 2.9, 2.4, 2.1]}}, "log10_rate_per_site_per_second_if_it_were_the_only_reaction": {"r²SCAN+rVV10": [-31.0, -27.7, -25.4, -23.7], "rev-vdW-DF2": [-34.2, -30.3, -27.6, -25.6], "optB88-vdW": [-31.8, -28.3, -25.9, -24.2], "HSE06-D3(BJ)": [-34.7, -30.6, -27.9, -25.9], "spread": [3.7, 2.9, 2.5, 2.2]}}]}, "notes_on_the_results": {"doubts": ["D3's coefficients for Ru switch near these structures, by a step of about 0.09 eV for each such atom, so HSE06-D3(BJ)'s values are less sure."]}, "run_times": ["placing of the adsorbate's starts, by geometry alone: 4 s on 4 vCPUs (Intel Xeon).", "relaxations with a learned potential, and not DFT, 2 runs (141 atoms): 1 to 40 s each on one shared H100.", "anneals by molecular dynamics, and relaxations with a learned potential, and not DFT, 4 runs (141 atoms): 39 to 83 s each on one shared H100.", "search for poses with the learned potential PET-MAD-S 1.6.0 and D3 (141 atoms): 1,413 s on 16 vCPUs (AMD EPYC).", "r²SCAN+rVV10 relaxation, with the learned potential PET-MAD choosing the steps, 14 runs (136 to 141 atoms): 48 to 589 s each on 16 vCPUs (AMD EPYC, Intel Xeon).", "r²SCAN+rVV10 single point, with a search for lower electronic states, 19 runs (136 to 141 atoms): 52 to 484 s each on 16 vCPUs (AMD EPYC, Intel Xeon).", "r²SCAN+rVV10 relaxation of a molecule in the DFT code, with the learned potential PET-MAD choosing the steps (5 atoms): 27 s on 8 vCPUs (AMD EPYC).", "r²SCAN+rVV10 single point of a molecule in the DFT code, with a search for lower electronic states (5 atoms): 35 s on 8 vCPUs (AMD EPYC).", "search for the step's paths with the learned potential PET-MAD and D3(BJ), 4 runs (141 atoms): 3,328 to 7,854 s each on 16 vCPUs (AMD EPYC, Intel Xeon).", "first guesses at the step's saddles with the learned potential PET-MAD and D3(BJ), 4 runs (141 atoms): 394 to 825 s each on 16 vCPUs (AMD EPYC, Intel Xeon).", "searches for saddles and their ends with a learned potential, and not DFT, 12 runs (141 atoms): 12 to 366 s each on one shared H100.", "turning groups about their bonds, with no energies, 4 runs: 4 to 5 s each on 4 vCPUs (Intel Xeon).", "checks of the proposed structures with the learned potential PET-MAD and D3(BJ), 4 runs (141 atoms): 183 to 406 s each on 8 vCPUs (AMD EPYC, Intel Xeon).", "r²SCAN+rVV10 search for saddles and their ends in the DFT code, with the learned potential PET-MAD choosing the steps, 3 runs (141 atoms): 1,302 to 6,423 s each on 32 vCPUs (AMD EPYC, Intel Xeon).", "rev-vdW-DF2 single point of a molecule in the DFT code, with a search for lower electronic states (5 atoms): 14 s on 8 vCPUs (AMD EPYC).", "optB88-vdW single point of a molecule in the DFT code, with a search for lower electronic states (5 atoms): 13 s on 8 vCPUs (AMD EPYC).", "HSE06-D3(BJ) single point of a molecule in the DFT code, with a search for lower electronic states (5 atoms): 16 s on 8 vCPUs (AMD EPYC).", "ωB97M-V single point of a molecule in the DFT code, with a search for lower electronic states (5 atoms): 36 s on 8 vCPUs (AMD EPYC).", "rev-vdW-DF2 single point, with a search for lower electronic states, 3 runs (136 to 141 atoms): 84 to 114 s each on 16 vCPUs (AMD EPYC, Intel Xeon).", "optB88-vdW single point, with a search for lower electronic states, 3 runs (136 to 141 atoms): 39 to 91 s each on 16 vCPUs (AMD EPYC).", "HSE06-D3(BJ) single point, with a search for lower electronic states, 3 runs (136 to 141 atoms): 185 to 802 s each on 16 vCPUs (AMD EPYC).", "ωB97M-V single point, with a search for lower electronic states, 3 runs (136 to 141 atoms): 696 to 2,373 s each on 16 vCPUs (AMD EPYC, Intel Xeon).", "rev-vdW-DF2 single points on 3 structures in the DFT code, with a search for lower electronic states, 3 runs (141 atoms): 181 to 538 s each on 16 vCPUs (AMD EPYC, Intel Xeon).", "optB88-vdW single points on 3 structures in the DFT code, with a search for lower electronic states, 3 runs (141 atoms): 192 to 292 s each on 16 vCPUs (AMD EPYC).", "HSE06-D3(BJ) single points on 3 structures in the DFT code, with a search for lower electronic states, 3 runs (141 atoms): 2,603 to 6,574 s each on 16 vCPUs (Intel Xeon).", "a run of the DFT code that needed more memory (141 atoms): 3,499 s on 16 vCPUs (AMD EPYC).", "ωB97M-V single points on 3 structures in the DFT code, with a search for lower electronic states (141 atoms): 4,275 s on 32 vCPUs (AMD EPYC).", "ωB97M-V single points on 3 structures in the DFT code, with a search for lower electronic states (141 atoms): 10,777 s on 16 vCPUs (Intel Xeon).", "r²SCAN+rVV10 force constants by finite differences in the DFT code, 4 runs (136 to 141 atoms): 183 to 2,852 s each on 16 vCPUs (AMD EPYC, Intel Xeon).", "r²SCAN+rVV10 force constants by finite differences in the DFT code (5 atoms): 96 s on 8 vCPUs (AMD EPYC)."]}